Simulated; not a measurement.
{"formula": "Sm2MnTiO6", "space_group": "P2_1/c", "property": "phonon spectrum", "method": {"name": "harmonic phonons by finite displacements in r²SCAN+U", "program": "Our DFT code for the forces and phonopy 4.13 for the interpolation, with our own scripts for the force constants and sums", "known_error": "In our tests of r²SCAN on magnetic insulators, mostly with a U, the highest optical frequency at Γ, without any longitudinal shift, was typically 1% from the measured one and at worst 35% (17 crystals), and the entropy, which lacks the spins' part, up to 22% too low (4)."}, "notes": ["The force constants are from frozen waves at 8 distinct wavevectors, on a superlattice that is at least 10 Å across.", "Its magnetic state has less symmetry than its space group, as has any distortion that comes with it, which can split modes, and where it makes two kinds of one named point, the softer is listed.", "The LO–TO splitting is from Born charges and ε∞ found by perturbation theory in our DFT code with PBEsol+U, on the crystal as relaxed in PBEsol+U, with a U of 3.9 eV on Mn, so the longitudinal modes and the highest frequency are less sure than the rest.", "The sums over the modes are given whether or not the crystal survives to each temperature, and leave out anharmonicity, thermal expansion and the spins' part.", "The sums also lack the part of the 4f electrons that are held in the core.", "An instability between the calculated wavevectors could be missed, as could a weak one to a uniform strain.", "The Debye temperature is that of a Debye spectrum with the same mean frequency, and can lie far from the usual one, which rests on the sound waves.", "The dispersion's lines are in the reciprocal axes of the conventional cell, and run from Γ up to the wave that doubles the primitive cell. A point with * is interpolated, which is least sure for the lowest branches, and can make a real mode imaginary. At ζ = 0 the longitudinal modes have their shift for that direction.", "Wavevectors q are in the reciprocal axes of the conventional cell.", "Our tests of these vibrations against measurement had no crystal with a partly filled 4f shell in the core.", "The remaining notes are on the crystal's structure and ground state.", "Sm is calculated as trivalent, with its 4f electrons held in the core, so their moment and levels are left out. Its PAW file is pslibrary's, regenerated with an added f projector that was set by agreement with VASP.", "Sm's empty 4f level may really lie below the conduction band, and narrow the gap.", "In our tests on oxides of divalent Mn or Ni, the gap in r²SCAN with a U was mostly too narrow, by up to 1.8 eV.", "r²SCAN+U can choose the wrong magnetic order, or give one to a crystal that really has none."], "values": {"has_imaginary_modes": false, "highest_frequency_cm-1": 675, "optical_frequencies_at_gamma_cm-1": [81, 96, 105, 108, 109, 127, 133, 141, 152, 154, 155, 162, 171, 176, 196, 204, 217, 222, 227, 233, 244, 268, 270, 284, 285, 297, 308, 320, 327, 334, 338, 349, 354, 363, 378, 392, 396, 401, 421, 426, 442, 448, 456, 466, 471, 476, 482, 493, 496, 500, 504, 528, 534, 560, 590, 665, 670], "frequencies_at_zone_boundary_cm-1": {"q = (0, 0, 1/2)": [66, 66, 75, 75, 89, 89, 112, 112, 127, 127, 133, 133, 163, 163, 171, 171, 204, 204, 209, 209, 234, 234, 241, 241, 261, 261, 276, 276, 311, 311, 319, 319, 340, 340, 363, 363, 378, 378, 388, 388, 425, 425, 445, 445, 458, 458, 472, 472, 489, 489, 497, 497, 517, 517, 526, 526, 632, 632, 670, 670], "q = (1/2, 1/2, 1/2)": [67, 67, 75, 75, 94, 94, 106, 106, 107, 107, 151, 151, 158, 158, 177, 177, 186, 186, 212, 212, 222, 222, 250, 250, 263, 263, 283, 283, 304, 304, 305, 305, 342, 342, 369, 369, 394, 394, 413, 413, 416, 416, 422, 422, 444, 444, 451, 451, 498, 498, 506, 506, 530, 530, 573, 573, 594, 594, 667, 667], "q = (0, 1/2, 1/2)": [71, 71, 75, 75, 89, 89, 103, 103, 115, 115, 127, 127, 190, 190, 196, 196, 214, 214, 224, 224, 226, 226, 237, 237, 249, 249, 279, 279, 295, 295, 315, 315, 330, 330, 369, 369, 380, 380, 396, 396, 410, 410, 446, 446, 456, 456, 464, 464, 486, 486, 499, 499, 522, 522, 531, 531, 647, 647, 671, 671], "q = (0, 1/2, 0)": [73, 73, 84, 84, 98, 98, 104, 104, 121, 121, 126, 126, 156, 156, 208, 208, 208, 208, 215, 215, 219, 219, 233, 233, 271, 271, 278, 278, 299, 299, 309, 309, 341, 341, 366, 366, 387, 387, 398, 398, 418, 418, 435, 435, 454, 454, 468, 468, 488, 488, 499, 499, 529, 529, 538, 538, 634, 635, 668, 668], "q = (1/2, 0, 0)": [75, 79, 82, 84, 90, 97, 99, 100, 101, 108, 111, 126, 179, 185, 195, 197, 199, 202, 220, 223, 226, 236, 241, 248, 256, 256, 262, 290, 293, 295, 316, 334, 334, 337, 347, 356, 368, 369, 388, 396, 407, 409, 436, 444, 445, 461, 461, 470, 473, 480, 482, 509, 528, 532, 544, 562, 629, 650, 674, 675], "q = (1/2, 1/2, 0)": [76, 76, 84, 84, 90, 90, 95, 95, 118, 118, 124, 124, 171, 171, 177, 177, 206, 206, 218, 218, 227, 227, 243, 243, 267, 267, 272, 272, 297, 297, 325, 325, 342, 342, 360, 360, 391, 391, 398, 398, 417, 417, 420, 420, 450, 450, 460, 460, 489, 489, 500, 500, 548, 548, 550, 550, 608, 608, 670, 670], "q = (1/2, 0, 1/2)": [77, 77, 84, 84, 85, 85, 99, 99, 109, 109, 141, 141, 159, 159, 190, 190, 199, 199, 216, 216, 236, 236, 238, 238, 267, 267, 274, 274, 291, 291, 329, 329, 347, 347, 351, 351, 367, 367, 390, 390, 427, 427, 429, 429, 447, 447, 459, 459, 484, 484, 496, 496, 538, 538, 550, 550, 631, 631, 673, 673]}, "dispersion_cm-1": {"(ζ, 0, 0)": {"ζ = 0": [0, 0, 0, 81, 96, 105, 108, 109, 127, 133, 141, 153, 154, 157, 162, 176, 182, 196, 204, 222, 227, 231, 244, 267, 270, 274, 284, 285, 297, 308, 320, 327, 334, 338, 354, 363, 378, 383, 397, 401, 421, 426, 442, 448, 456, 456, 471, 476, 482, 491, 493, 497, 504, 511, 534, 560, 590, 649, 665, 670], "ζ = 1/4*": [55, 61, 83, 89, 93, 99, 100, 107, 113, 114, 123, 143, 167, 171, 173, 181, 189, 203, 209, 220, 221, 235, 242, 257, 263, 264, 280, 285, 294, 305, 322, 329, 331, 347, 357, 361, 367, 386, 390, 393, 402, 424, 437, 446, 446, 459, 462, 468, 472, 489, 493, 509, 515, 527, 535, 558, 613, 650, 668, 674], "ζ = 1/2": [75, 79, 82, 84, 90, 97, 99, 100, 101, 108, 111, 126, 179, 185, 195, 197, 199, 202, 220, 223, 226, 236, 241, 248, 256, 256, 262, 290, 293, 295, 316, 334, 334, 337, 347, 356, 368, 369, 388, 396, 407, 409, 436, 444, 445, 461, 461, 470, 473, 480, 482, 509, 528, 532, 544, 562, 629, 650, 674, 675]}, "(0, ζ, 0)": {"ζ = 0": [0, 0, 0, 81, 96, 105, 108, 109, 127, 133, 141, 152, 154, 155, 162, 171, 176, 196, 213, 217, 227, 233, 244, 247, 268, 284, 285, 297, 301, 308, 320, 331, 334, 338, 349, 361, 378, 392, 397, 401, 402, 421, 442, 448, 455, 466, 471, 476, 482, 487, 496, 500, 500, 528, 534, 558, 590, 648, 665, 670], "ζ = 1/4*": [44, 53, 79, 83, 94, 99, 109, 113, 118, 121, 130, 142, 155, 159, 180, 184, 187, 196, 214, 217, 222, 234, 251, 253, 263, 270, 278, 290, 300, 306, 313, 324, 337, 339, 363, 368, 371, 386, 391, 404, 413, 421, 442, 443, 451, 457, 470, 473, 481, 493, 494, 507, 508, 519, 541, 553, 606, 646, 666, 670], "ζ = 1/2": [73, 73, 84, 84, 98, 98, 104, 104, 121, 121, 126, 126, 156, 156, 208, 208, 208, 208, 215, 215, 219, 219, 233, 233, 271, 271, 278, 278, 299, 299, 309, 309, 341, 341, 366, 366, 387, 387, 398, 398, 418, 418, 435, 435, 454, 454, 468, 468, 488, 488, 499, 499, 529, 529, 538, 538, 634, 635, 668, 668]}, "(0, 0, ζ)": {"ζ = 0": [0, 0, 0, 81, 96, 106, 108, 109, 127, 133, 141, 154, 155, 162, 171, 176, 182, 196, 204, 218, 222, 227, 244, 262, 270, 272, 284, 285, 297, 308, 321, 327, 337, 338, 354, 363, 366, 391, 397, 401, 421, 426, 442, 448, 456, 461, 468, 471, 476, 482, 493, 497, 504, 526, 534, 560, 590, 642, 665, 670], "ζ = 1/4*": [36, 40, 60, 83, 91, 100, 106, 111, 124, 126, 139, 150, 160, 162, 169, 177, 191, 202, 206, 215, 223, 229, 241, 260, 264, 266, 279, 280, 305, 308, 318, 331, 333, 340, 357, 365, 368, 385, 392, 397, 422, 426, 443, 446, 457, 460, 471, 474, 480, 487, 492, 501, 502, 525, 531, 541, 611, 641, 667, 670], "ζ = 1/2": [66, 66, 75, 75, 89, 89, 112, 112, 127, 127, 133, 133, 163, 163, 171, 171, 204, 204, 209, 209, 234, 234, 241, 241, 261, 261, 276, 276, 311, 311, 319, 319, 340, 340, 363, 363, 378, 378, 388, 388, 425, 425, 445, 445, 458, 458, 472, 472, 489, 489, 497, 497, 517, 517, 526, 526, 632, 632, 670, 670]}}, "density_of_states": {"bin_width_cm-1": 40, "percent_of_modes": [0, 4, 12, 5, 7, 10, 8, 6, 6, 8, 6, 8, 6, 6, 1, 2, 4]}, "mean_frequency_cm-1": 320, "mean_frequency_by_element_cm-1": {"Sm": 132, "Mn": 208, "Ti": 317, "O": 402}, "debye_temperature_of_the_mean_frequency_K": 614, "widest_gap_cm-1": 17, "branch_groups": [{"branches": 56, "range_cm-1": [0, 573], "kinetic_energy_percent": {"O": 58, "Sm": 21, "Mn": 11, "Ti": 10}}, {"branches": 2, "range_cm-1": [590, 650], "kinetic_energy_percent": {"O": 83, "Ti": 14}}, {"branches": 2, "range_cm-1": [665, 675], "kinetic_energy_percent": {"O": 99}}], "zero_point_energy_meV_per_atom": 59.5, "vibrational_free_energy_meV_per_atom": {"50 K": 59, "100 K": 58, "200 K": 47, "298 K": 30, "600 K": -63, "1000 K": -242}, "vibrational_entropy_J_per_K_mol_atoms": {"50 K": 1.5, "100 K": 5.4, "200 K": 13.9, "298 K": 21.2, "600 K": 36.6, "1000 K": 48.9}, "isochoric_heat_capacity_J_per_K_mol_atoms": {"50 K": 3.3, "100 K": 8.5, "200 K": 16.2, "298 K": 20.0, "600 K": 23.5, "1000 K": 24.4}, "isochoric_specific_heat_at_298_K_J_per_g_K": 0.4, "mean_on_site_force_constant_N_per_m": {"Sm": 213, "Mn": 156, "Ti": 332, "O": 170}, "rms_displacement_along_one_axis_at_298_K_Å": {"Sm": 0.071, "Mn": 0.072, "Ti": 0.064, "O": 0.081}, "rms_displacement_along_one_axis_at_0_K_Å": {"Sm": 0.033, "Mn": 0.041, "Ti": 0.038, "O": 0.056}, "rms_displacement_by_axis_at_298_K_Å": {"Sm": {"a": 0.074, "b": 0.066, "c": 0.074}, "Mn": {"a": 0.073, "b": 0.072, "c": 0.069}, "Ti": {"a": 0.064, "b": 0.065, "c": 0.064}, "O": {"a": 0.08, "b": 0.078, "c": 0.082}}}, "structure": {"cell": {"a": 5.429, "b": 5.737, "c": 9.486, "beta": 124.56}, "sites": [["Sm", "4e", 0.2307, 0.0645, 0.7482], ["Mn", "2a", 0, 0, 0], ["Ti", "2d", 0.5, 0, 0.5], ["O", "4e", 0.1539, 0.1846, 0.447], ["O", "4e", 0.2577, 0.7108, 0.4389], ["O", "4e", 0.3722, 0.0416, 0.2617]], "relaxed_in": "r²SCAN+U (U = 1.7 eV on Mn and 1.4 eV on Ti)", "starting_structure": "a measured one from the Crystallography Open Database"}, "ground_state": {"method": "r²SCAN+U", "program": "our DFT code", "energy_above_hull_meV_per_atom": 0, "magnetic_order_without_4f_moments": "antiferromagnetic"}, "notes_on_the_results": {"notes": ["The optical frequencies at Γ are without the shift of the longitudinal modes, which takes none above the highest.", "The zone's boundary is listed only where a wave doubles the cell. The softest mode there has 68% of its kinetic energy on Sm and 16% on O, and moves the atoms mostly along a. Sm moves furthest.", "The forces are those of its calculated antiferromagnetic order at 0 K."]}, "run_times": {"this_property": ["Our DFT code, r²SCAN+U single point, 274 runs (spin-polarised): from 37 s (40 atoms, 64 k-points) to 3.2 min (80 atoms, 32 k-points) on 16 vCPUs (AMD EPYC), summing to 8.9 h.", "Our DFT code, PBEsol+U single point, 2 runs (40 atoms, spin-polarised): 23 s (24 k-points) and 82 s (84 k-points) on 16 vCPUs (AMD EPYC).", "Our DFT code, PBEsol+U relaxation (40 atoms, 24 k-points, spin-polarised, 6 steps): 2.6 min on 16 vCPUs (AMD EPYC).", "Our DFT code, PBEsol+U single point with band energies, 3 runs (40 atoms, 84 k-points, spin-polarised): from 2.7 min (bands at 43 k-points) to 3.6 min (bands at 80 k-points) on 16 vCPUs (AMD EPYC), summing to 9.7 min.", "Our DFT code, PBEsol+U DFPT permittivity and Born charges with their ground state (40 atoms, 36 k-points, 144-point k-mesh for the field's response in a reduced basis, spin-polarised): 10 min on 32 vCPUs (AMD EPYC).", "phonopy, phonon spectrum and thermal properties from given force constants (20 atoms): 7 s on 4 vCPUs (AMD EPYC).", "phonopy, phonon density of states from given force constants (20 atoms): 4 s on 4 vCPUs (AMD EPYC).", "phonopy, phonon dispersion from given force constants (20 atoms): 2 s on 4 vCPUs (AMD EPYC).", "Together these used 151 vCPU-hours."]}}